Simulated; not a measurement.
{"formula": "Sr3Rh4Sn13", "space_group": "Pm-3n", "property": "electric field gradients and quadrupole couplings", "method": {"name": "r²SCAN", "program": "dft", "known_error": "In our tests on 74 crystals, 83 quadrupole couplings of various elements lay typically 10% from the measured ones, and within 25% four times in five, though small ones can be far off."}, "notes": ["The gradients are for atoms at rest. Vzz is the tensor's principal value of largest size. A coupling is the size of eQVzz/h, for the isotope's tabulated quadrupole moment Q (Stone, IAEA, INDC(NDS)-0833, 2021). A site's number counts its element's sites in the structure's order.", "Spin–orbit coupling is left out, which can move the gradients at and beside Sn. In our tests it moved some heavy elements' by next to nothing, and Bi's in Bi₂Se₃ by over half."], "caution": "Some of these results are doubtful; see the notes after them.", "structure": {"cell": {"a": 9.865}, "sites": [["Sr", "6c", 0.25, 0, 0.5], ["Rh", "8e", 0.25, 0.25, 0.25], ["Sn", "2a", 0, 0, 0], ["Sn", "24k", 0, 0.1535, 0.2993]], "relaxed_in": "r²SCAN", "starting_structure": "a measured one from the Crystallography Open Database"}, "values": {"sites": {"Sr": {"Vzz_1e21_V_per_m2": 4.44, "asymmetry": 0.0, "Vzz_axis": "along ⟨100⟩", "isotope": "87Sr", "quadrupole_coupling_size_MHz": 32.7, "highest_NQR_line_MHz": 5.46}, "Rh": {"Vzz_1e21_V_per_m2": 3.34, "asymmetry": 0.0}, "Sn1": {"Vzz_1e21_V_per_m2": 0.0}, "Sn2": {"Vzz_1e21_V_per_m2": 23.2, "asymmetry": 0.63}}}, "ground_state": {"method": "r²SCAN", "program": "dft", "energy_above_hull_meV_per_atom": 5, "magnetic_order": "none"}, "notes_on_the_results": {"notes": ["Among the atoms of Sr, Vzz lies along 3 different directions.", "At Rh and Sn2, a coarser mesh of k-points may change the gradient by up to a quarter, or by 0.04 × 10²¹ V/m² where it is small."]}, "run_times": {"this_property": ["r²SCAN single point with electric field gradients, 2 runs (40 atoms): 19 s (54 k-points) and 24 s (108 k-points) on 16 vCPUs (AMD EPYC)."]}}